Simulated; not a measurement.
{"formula": "CsSbBr4", "space_group": "P2_1/c", "property": "Bader charges", "method": {"name": "r²SCAN+rVV10, with Bader's analysis of the density", "program": "our DFT code", "known_error": "In our tests on over 100 crystals, our DFT code's and VASP's mean charges of an element differed by 0.01 e in the median, and by about 0.3 e at most, in perchlorates, where our DFT code's match a calculation with all the electrons."}, "notes": ["Sites are numbered by element in the order of the structure's list, and are given only where an element's atoms differ by 0.05 e or more.", "A Bader charge is not an oxidation state: in a salt it's usually smaller, and in an alloy it also counts how the atoms share the space.", "Our own script averages the atoms' charges, and gives any maximum of the density on a bond between two like atoms of a non-metal or metalloid to those atoms.", "The values leave out spin–orbit coupling.", "The remaining notes are on the crystal's structure and ground state.", "The gap of a halide in r²SCAN+rVV10 is typically 25 to 35% too narrow, by our tests."], "caution": "The crystal's structure or ground state is in some doubt; see the notes after the results.", "values": {"mean_charges_e": {"Cs": 0.86, "Sb": 1.4, "Br": -0.57}, "charges_of_unlike_sites_e": {"Br1": -0.65, "Br2": -0.53, "Br3": -0.56, "Br4": -0.53}, "mean_basin_volumes_Å3": {"Cs": 39.2, "Sb": 23.0, "Br": 40.0}}, "structure": {"cell": {"a": 10.716, "b": 7.68, "c": 12.016, "beta": 115.02}, "sites": [["Cs", "4e", 0.2214, 0.2122, 0.0519], ["Sb", "4e", 0.2217, 0.7679, 0.8], ["Br", "4e", 0.0462, 0.0458, 0.2402], ["Br", "4e", 0.156, 0.7015, 0.0666], ["Br", "4e", 0.3628, 0.0621, 0.8464], ["Br", "4e", 0.4302, 0.5681, 0.8333]], "relaxed_in": "r²SCAN+rVV10", "starting_structure": "a calculated one from the Alexandria database"}, "ground_state": {"method": "r²SCAN+rVV10", "program": "our DFT code", "energy_above_hull_meV_per_atom": 36, "magnetic_order": "none"}, "notes_on_the_results": {"notes": ["The remaining notes are on the crystal's structure and ground state.", "The crystal's relaxation moved far from the starting structure."]}, "run_times": {"this_property": ["Our DFT code, r²SCAN+rVV10 single point with Bader charges (24 atoms, 48 k-points): 23 s on 16 vCPUs (Intel Xeon)."]}}